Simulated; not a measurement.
{"formula": "PtBi", "space_group": "P6_3/mmc", "property": "dilute substitutional solute", "of": {"solute": "Si"}, "method": {"name": "r²SCAN supercell, relaxed in a fixed cell and corrected for its strain", "program": "dft", "known_error": "In pure non-magnetic metals, plain r²SCAN missed 22 measured heats of solution by 0.13 eV on average and up to 0.5, 32 changes of volume by 0.6 Å³ and up to 3.8, with transition metals' the worst, and 18 bindings with a vacancy by 0.07 eV and up to 0.2, and all three heats at saturation were 0.3 to 0.7 eV too high; no compound was checked."}, "notes": ["One atom of Si took the place of one of Bi or Pt in a supercell of 48 atoms that repeats every 10.4 Å, and the atoms were relaxed in the fixed cell. Each of two unlike sites was calculated.", "The values leave out spin–orbit coupling."], "caution": "The crystal's structure or ground state is in some doubt; see the notes after the results.", "structure": {"cell": {"a": 4.381, "c": 5.539}, "sites": [["Pt", "2a", 0, 0, 0], ["Bi", "2c", "1/3", "2/3", 0.25]], "relaxed_in": "r²SCAN", "starting_structure": "a measured one from the Crystallography Open Database"}, "values": {"replaces": "Bi", "heat_of_solution_from_its_element_eV": -0.7, "chemical_potential_of_the_replaced_atom_for_that_heat_from_its_element_eV": -0.56, "heat_of_solution_at_saturation_eV": 1.32, "change_of_volume_Å3_per_solute_atom": -12.7}, "ground_state": {"method": "r²SCAN", "program": "dft", "energy_above_hull_meV_per_atom": 0, "magnetic_order": "none"}, "notes_on_the_results": {"notes": ["Its heat of solution on Bi is −0.70 eV, counted from Si (space group Fd-3m), so dissolving it gives off heat. That is for the growth of the host that favours the solute most, with a chemical potential, counted from the element at 0 K, of −0.56 eV for Bi, in equilibrium with elemental Pt. The heat would be 1.08 eV on Pt, in the growth that favours each. So those differences needn't be site preferences. The Si prefers the site of Bi to that of Pt by 2.06 eV where the host is grown poorest in Bi, and the site of Bi to that of Pt by 1.50 eV where it is poorest in Pt. At saturation the heat on Bi is 1.32 eV, with chemical potentials, counted from the elements at 0 K, of −1.74 eV for Si and −0.27 eV for Bi, in equilibrium with solid PtBi₂ from the Materials Project and solid Pt₂Si from the Materials Project. The higher the heat at saturation, the less dissolves.", "With the Si on Bi, relaxing moves the nearest atoms: 6 Pt by 0.39 Å inwards. The Si stays on the site, and as nearest neighbours has 6 Pt at 2.49 Å. By the cell's stress and the host's bulk modulus, each atom of Si would shrink the crystal by 12.7 Å³, or 55% of a mean atom's volume. For the fixed cell's strain, 0.04 eV has been taken off its energy there. This state has no moments, and no run started with one on the solute.", "On Pt the Si would change the volume by +3.1 Å³, and has 2 Pt at 2.43 Å and 6 Bi at 3.00 Å.", "No site between the atoms was calculated. Each cell was relaxed again after the Si had been pushed 0.3 Å off its place, so that no symmetry could hold it. That gained no more than 0.02 eV. A lower form may still have been missed. Zero-point motion and the entropy of vibrations are left out.", "The remaining notes are on the crystal's structure and ground state.", "Learned potentials relaxed some other structures of this formula and put them higher, and DFT didn't calculate them, so one may still be lower."]}, "run_times": {"this_property": ["Choice of a supercell: 4 s on 16 vCPUs (AMD EPYC).", "r²SCAN single point, 3 runs (4 atoms, 1,536 k-points): 11 to 13 s each on 4 vCPUs, summing to 36 s.", "r²SCAN single point, 4 runs (48 atoms): from 35 s to 92 s (both of those: 128 k-points) on 16 vCPUs (AMD EPYC), summing to 3.7 min.", "r²SCAN relaxation in a fixed cell, 6 runs (48 atoms, 3×3×3 k-mesh): from 24 s (4 steps) to 2.2 min (6 steps) on 16 vCPUs (AMD EPYC), summing to 6.5 min.", "Together these used 2.8 vCPU-hours.", "Its runs, timed or not, include those on the perfect crystal, but not any shared ones behind its elements' energies and its competing phases."]}}